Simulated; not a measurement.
{"formula": "SrScPd", "space_group": "P4/nmm", "property": "relaxed structure and formation energy", "method": {"name": "r²SCAN", "program": "dft", "known_error": "On alloys and other crystals with few anions or none in our tests, it missed measured formation enthalpies by 0.05 eV per atom and volumes by 1.5% on average. Its competing phases and elements may have used any of our builds. Put on one zero, their energies agreed within 0.13 meV per atom in nine of ten, but about one magnetic run in fifty ended in another state."}, "notes": ["A learned potential took the relaxation's first steps, and DFT finished it. No distortion of lower symmetry was looked for, except any that an order of spins or orbitals brings, so the crystal may be unstable against one.", "The hull is built from a list of measured and predicted phases of these elements, in the same method. Most of those were relaxed by a learned potential and then loosely by DFT, which in a few left the potential's cell as it was.", "In our tests the cohesive energies of 22 transition metals missed by 0.4 eV per atom on average, and a compound carries its elements' errors in proportion.", "The states at the Fermi level are averaged over about 0.1 eV.", "Our list of phases has no other structure of this formula, so none was compared."], "values": {"formation_energy_eV_per_atom": -0.538, "energy_above_hull_meV_per_atom": 68, "cohesive_energy_eV_per_atom": 3.85, "band_gap_eV": 0.0, "states_at_fermi_level_per_eV_per_atom": 0.91, "unenhanced_sommerfeld_coefficient_mJ_per_K2_per_mol_of_atoms": 2.14, "density_g_per_cm3": 4.72, "volume_Å3_per_atom": 28.02, "magnetic_order": "none", "dimensions_of_bonding": 3, "is_polar": false, "nearest_neighbours_Å": {"Sc–Pd": 2.74, "Sr–Pd": 3.48}, "neighbours": {"Sr": "5 Pd (4 at 3.48 and 1 at 3.75 Å), 4 Sc at 3.65 Å and 4 Sr at 4.03 Å", "Sc": "4 Pd at 2.74 Å, 4 Sc at 3.21 Å and 4 Sr at 3.65 Å [distorted cuboctahedron]", "Pd": "4 Sc at 2.74 Å and 5 Sr (4 at 3.48 and 1 at 3.75 Å)"}, "lowest_mixture_of_other_formulas": [{"formula": "ScPd", "space_group": "Pm-3m", "share_of_atoms": 0.667, "formation_energy_eV_per_atom": -0.908, "structure_is_from": "the Materials Project"}, {"formula": "Sr", "share_of_atoms": 0.333}], "energy_above_that_mixture_meV_per_atom": 68}, "structure": {"origin_choice": 2, "cell": {"a": 4.544, "c": 8.14}, "sites": [["Sr", "2c", 0.25, 0.25, 0.3511], ["Sc", "2a", 0.75, 0.25, 0], ["Pd", "2c", 0.25, 0.25, 0.8115]], "relaxed_in": "r²SCAN", "before_relaxation": {"source": "a calculated one from the Alexandria database", "space_group": "P4/nmm", "origin_choice": 2, "cell": {"a": 4.543, "c": 8.19}, "sites": [["Sr", "2c", 0.25, 0.25, 0.3507], ["Sc", "2a", 0.75, 0.25, 0], ["Pd", "2c", 0.25, 0.25, 0.8082]]}}, "notes_on_the_results": {"notes": ["The formation energy is relative to fcc Sr (ferromagnetic in r²SCAN, unlike the real metal; the moments lower that metal by about 8 meV per Sr atom), hcp Sc (ferromagnetic in r²SCAN, unlike the real metal; the moments lower that metal by about 40 meV per Sc atom) and fcc Pd (ferromagnetic in r²SCAN, unlike the real metal; the moments lower that metal by about 10 meV per Pd atom).", "No lower state came from starting with parallel or opposed spins."]}, "run_times": {"relaxation_and_ground_state": ["The learned potential PET-MAD, first guess at the structure, which DFT may not use (6 atoms): 13 s on 4 vCPUs (AMD EPYC).", "r²SCAN single point, 14 runs: from 6 s (6 atoms, 256 k-points, light settings) to 31 s (6 atoms, 192 k-points, spin-polarised, light settings) on 4 vCPUs, summing to 3.8 min.", "r²SCAN single point, 3 runs (12 atoms, spin-polarised, light settings): from 8 s (96 k-points) to 15 s (128 k-points) on 16 vCPUs (AMD EPYC), summing to 34 s.", "r²SCAN relaxation (6 atoms, 216 k-points, 6 steps): 17 s on 4 vCPUs (Intel Xeon).", "r²SCAN single point with band energies (6 atoms, 294 k-points, bands at 144 k-points): 11 s on 4 vCPUs (AMD EPYC).", "Together these used 27 vCPU-minutes."]}}